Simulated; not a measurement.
{"material": "amorphous Nb₀.₈Hf₀.₂O₂.₀₆N₀.₂₃ on GaN", "family": "amorphous insulators on GaN and silicon carbide", "design": {"channel": "GaN", "host": "Nb", "guest": "Hf", "share": 0.2, "nitrogen": 0.1}, "what": "one periodic stack of amorphous Nb₀.₈Hf₀.₂O₂.₀₆N₀.₂₃ and GaN(0001), with two interfaces", "formula": "Ga120Hf6Nb24H18N128O69", "method": "Quenched from the melt with the learned potential PET-MAD, and partly relaxed in r²SCAN with the channel's inner planes held. The barriers use this stack's line-up, HSE06 edges for the channel, and dielectric-dependent PBE0 edges for the vibrating glass. The channel is two mirrored halves, whose backs are capped with hydrogen and face each other across a gap.", "check_against_measurements": {"summary": "Barriers for holes were compared with 18 photoemission values from three groups, mostly of simple oxides on GaN. A change of insulator within one group's values was 0.63 eV off, against 1.03 eV for predicting no change, but among the metal oxides alone it was hardly better than predicting no change. Barriers for electrons failed the same check (1.6 eV off, no better than no change), and oxynitrides, the interface's own dipole and the other properties are unchecked.", "properties": {"barrier for holes": {"bar": "missed, with an error in a change of 0.63 eV, where 0.5 was allowed and predicting no change gives 1.03", "least_change_taken_as_resolved": "0.65 eV"}}, "failed": {"barrier for electrons": "an error in a change of 1.63 eV, against a bar of 0.50 and 1.60 for predicting no change"}}, "known_limit": "Against 12 measured cases on GaN and SiC, ten of this method's conduction edges were within about 0.8 eV, as often high as low. MgO's was about 3 eV too low, and that of an oxide of Al and Ti 1.5 eV too high. So a change in the barrier for electrons between insulators was no better than predicting none.", "caveats": ["By our own rule, a cell is partly crystallised if its cations' strongest Bragg peak is over half a perfect crystal's. Glassy ones have 0.15 to 0.4 of it, and some lie between.", "The hybrid's gaps of these glasses can miss those of real films by about 2 eV either way. Silica's is 9.9 eV against a measured 8.9 (Afanas'ev and Stesmans, 2000), and MgO's barriers on GaN are 2.3 eV for holes and 0.1 for electrons, against a measured 1.2 and 2.8 (Supardan and colleagues, 2019)."], "quench_ps": 13.8, "partly_crystallised": false, "strongest_bragg_peak_of_the_cations": 0.342, "barriers_ev": {"electrons": 0.537, "holes": 0.592}, "r2scan_gap_at_one_k_point_ev": 2.219, "largest_force_left_ev_angstrom": 0.098, "structure_from_learned_potential": {"lattice_angstrom": [[9.567, 5.524, 0.0], [-9.567, 5.524, 0.0], [0.0, 0.0, 46.717]], "sites_fractional": [["Ga", 0.9986, 0.4977, 0.6013], ["Ga", 0.1623, 0.8315, 0.6032], ["Ga", 0.9974, 0.0005, 0.5966], ["Ga", 0.1695, 0.3321, 0.6002], ["Ga", 0.3306, 0.6623, 0.6019], ["Ga", 0.3308, 0.1628, 0.6001], ["Ga", 0.4983, 0.4952, 0.6009], ["Ga", 0.664, 0.8281, 0.6009], ["Ga", 0.4941, 0.9931, 0.598], ["Ga", 0.6634, 0.3299, 0.5995], ["Ga", 0.8334, 0.6636, 0.6007], ["Ga", 0.8316, 0.1625, 0.6003], ["N", 0.1652, 0.6675, 0.5881], ["N", 0.3263, 0.994, 0.587], ["N", 0.1669, 0.1663, 0.5854], ["N", 0.3345, 0.4998, 0.5867], ["N", 0.4975, 0.8271, 0.5871], ["N", 0.4968, 0.3286, 0.5865], ["N", 0.6665, 0.6623, 0.5869], ["N", 0.8274, 0.9955, 0.5863], ["N", 0.6644, 0.1628, 0.586], ["N", 0.8312, 0.4968, 0.587], ["N", 0.998, 0.8305, 0.5871], ["N", 0.0002, 0.3311, 0.5882], ["Ga", 0.1669, 0.6675, 0.5458], ["Ga", 0.3315, 0.9989, 0.545], ["Ga", 0.1676, 0.1676, 0.5443], ["Ga", 0.334, 0.5005, 0.5452], ["Ga", 0.4996, 0.8316, 0.5451], ["Ga", 0.4995, 0.3329, 0.5449], ["Ga", 0.6667, 0.6659, 0.5452], ["Ga", 0.8316, 0.9992, 0.5446], ["Ga", 0.6667, 0.1664, 0.5447], ["Ga", 0.8331, 0.4997, 0.5451], ["Ga", 0.0002, 0.8321, 0.545], ["Ga", 0.0003, 0.3332, 0.5455], ["N", 0.0, 0.5, 0.5313], ["N", 0.1667, 0.8333, 0.5313], ["N", 0.0, 0.0, 0.5313], ["N", 0.1667, 0.3333, 0.5313], ["N", 0.3333, 0.6667, 0.5313], ["N", 0.3333, 0.1667, 0.5313], ["N", 0.5, 0.5, 0.5313], ["N", 0.6667, 0.8333, 0.5313], ["N", 0.5, 0.0, 0.5313], ["N", 0.6667, 0.3333, 0.5313], ["N", 0.8333, 0.6667, 0.5313], ["N", 0.8333, 0.1667, 0.5313], ["Ga", 0.0, 0.5, 0.4894], ["Ga", 0.1667, 0.8333, 0.4894], ["Ga", 0.0, 0.0, 0.4894], ["Ga", 0.1667, 0.3333, 0.4894], ["Ga", 0.3333, 0.6667, 0.4894], ["Ga", 0.3333, 0.1667, 0.4894], ["Ga", 0.5, 0.5, 0.4894], ["Ga", 0.6667, 0.8333, 0.4894], ["Ga", 0.5, 0.0, 0.4894], ["Ga", 0.6667, 0.3333, 0.4894], ["Ga", 0.8333, 0.6667, 0.4894], ["Ga", 0.8333, 0.1667, 0.4894], ["N", 0.1667, 0.6667, 0.4757], ["N", 0.3333, 1.0, 0.4757], ["N", 0.1667, 0.1667, 0.4757], ["N", 0.3333, 0.5, 0.4757], ["N", 0.5, 0.8333, 0.4757], ["N", 0.5, 0.3333, 0.4757], ["N", 0.6667, 0.6667, 0.4757], ["N", 0.8333, 1.0, 0.4757], ["N", 0.6667, 0.1667, 0.4757], ["N", 0.8333, 0.5, 0.4757], ["N", 0.0, 0.8333, 0.4757], ["N", 1.0, 0.3333, 0.4757], ["Ga", 0.1667, 0.6667, 0.4338], ["Ga", 0.3333, 1.0, 0.4338], ["Ga", 0.1667, 0.1667, 0.4338], ["Ga", 0.3333, 0.5, 0.4338], ["Ga", 0.5, 0.8333, 0.4338], ["Ga", 0.5, 0.3333, 0.4338], ["Ga", 0.6667, 0.6667, 0.4338], ["Ga", 0.8333, 1.0, 0.4338], ["Ga", 0.6667, 0.1667, 0.4338], ["Ga", 0.8333, 0.5, 0.4338], ["Ga", 0.0, 0.8333, 0.4338], ["Ga", 1.0, 0.3333, 0.4338], ["N", 0.0, 0.5, 0.4201], ["N", 0.1667, 0.8333, 0.4201], ["N", 0.0, 0.0, 0.4201], ["N", 0.1667, 0.3333, 0.4201], ["N", 0.3333, 0.6667, 0.4201], ["N", 0.3333, 0.1667, 0.4201], ["N", 0.5, 0.5, 0.4201], ["N", 0.6667, 0.8333, 0.4201], ["N", 0.5, 0.0, 0.4201], ["N", 0.6667, 0.3333, 0.4201], ["N", 0.8333, 0.6667, 0.4201], ["N", 0.8333, 0.1667, 0.4201], ["Ga", 0.0, 0.5, 0.3782], ["Ga", 0.1667, 0.8333, 0.3782], ["Ga", 0.0, 0.0, 0.3782], ["Ga", 0.1667, 0.3333, 0.3782], ["Ga", 0.3333, 0.6667, 0.3782], ["Ga", 0.3333, 0.1667, 0.3782], ["Ga", 0.5, 0.5, 0.3782], ["Ga", 0.6667, 0.8333, 0.3782], ["Ga", 0.5, 0.0, 0.3782], ["Ga", 0.6667, 0.3333, 0.3782], ["Ga", 0.8333, 0.6667, 0.3782], ["Ga", 0.8333, 0.1667, 0.3782], ["N", 0.1667, 0.6667, 0.3645], ["N", 0.3333, 1.0, 0.3645], ["N", 0.1667, 0.1667, 0.3645], ["N", 0.3333, 0.5, 0.3645], ["N", 0.5, 0.8333, 0.3645], ["N", 0.5, 0.3333, 0.3645], ["N", 0.6667, 0.6667, 0.3645], ["N", 0.8333, 1.0, 0.3645], ["N", 0.6667, 0.1667, 0.3645], ["N", 0.8333, 0.5, 0.3645], ["N", 0.0, 0.8333, 0.3645], ["N", 1.0, 0.3333, 0.3645], ["H", 0.3333, 1.0, 0.3427], ["H", 0.1667, 0.1667, 0.3427], ["H", 0.3333, 0.5, 0.3427], ["H", 0.5, 0.8333, 0.3427], ["H", 0.6667, 0.6667, 0.3427], ["H", 0.6667, 0.1667, 0.3427], ["H", 0.8333, 0.5, 0.3427], ["H", 0.0, 0.8333, 0.3427], ["H", 1.0, 0.3333, 0.3427], ["Ga", 0.0048, 0.5052, 0.0002], ["Ga", 0.1703, 0.8396, 0.0014], ["Ga", 0.0064, 0.0051, 0.0011], ["Ga", 0.1674, 0.3356, 0.0011], ["Ga", 0.3326, 0.6701, 0.0005], ["Ga", 0.3366, 0.1742, 0.0015], ["Ga", 0.4964, 0.5052, 0.001], ["Ga", 0.6719, 0.8442, 0.9956], ["Ga", 0.5035, 0.0071, 0.0012], ["Ga", 0.6657, 0.3409, 0.0007], ["Ga", 0.8391, 0.6712, 0.998], ["Ga", 0.8371, 0.174, 0.0006], ["N", 0.1678, 0.6729, 0.0145], ["N", 0.3367, 0.0069, 0.0148], ["N", 0.1701, 0.1717, 0.0149], ["N", 0.3312, 0.5033, 0.0152], ["N", 0.5046, 0.8387, 0.0123], ["N", 0.5002, 0.3401, 0.015], ["N", 0.6705, 0.6747, 0.0106], ["N", 0.8369, 0.0048, 0.0128], ["N", 0.6701, 0.1748, 0.0136], ["N", 0.836, 0.5043, 0.0133], ["N", 0.0017, 0.8368, 0.0138], ["N", 0.0023, 0.3383, 0.014], ["Ga", 0.1669, 0.6673, 0.0558], ["Ga", 0.3337, 0.0009, 0.0561], ["Ga", 0.1673, 0.1674, 0.0561], ["Ga", 0.3329, 0.5001, 0.0561], ["Ga", 0.5012, 0.8337, 0.0548], ["Ga", 0.4999, 0.3341, 0.0561], ["Ga", 0.6679, 0.6686, 0.0542], ["Ga", 0.8333, 0.9999, 0.055], ["Ga", 0.6673, 0.1681, 0.0556], ["Ga", 0.834, 0.5009, 0.0551], ["Ga", 0.0001, 0.8333, 0.0555], ["Ga", 0.0005, 0.3342, 0.0557], ["N", 0.0, 0.5, 0.0693], ["N", 0.1667, 0.8333, 0.0693], ["N", 0.0, 0.0, 0.0693], ["N", 0.1667, 0.3333, 0.0693], ["N", 0.3333, 0.6667, 0.0693], ["N", 0.3333, 0.1667, 0.0693], ["N", 0.5, 0.5, 0.0693], ["N", 0.6667, 0.8333, 0.0693], ["N", 0.5, 0.0, 0.0693], ["N", 0.6667, 0.3333, 0.0693], ["N", 0.8333, 0.6667, 0.0693], ["N", 0.8333, 0.1667, 0.0693], ["Ga", 0.0, 0.5, 0.1112], ["Ga", 0.1667, 0.8333, 0.1112], ["Ga", 0.0, 0.0, 0.1112], ["Ga", 0.1667, 0.3333, 0.1112], ["Ga", 0.3333, 0.6667, 0.1112], ["Ga", 0.3333, 0.1667, 0.1112], ["Ga", 0.5, 0.5, 0.1112], ["Ga", 0.6667, 0.8333, 0.1112], ["Ga", 0.5, 0.0, 0.1112], ["Ga", 0.6667, 0.3333, 0.1112], ["Ga", 0.8333, 0.6667, 0.1112], ["Ga", 0.8333, 0.1667, 0.1112], ["N", 0.1667, 0.6667, 0.1249], ["N", 0.3333, 1.0, 0.1249], ["N", 0.1667, 0.1667, 0.1249], ["N", 0.3333, 0.5, 0.1249], ["N", 0.5, 0.8333, 0.1249], ["N", 0.5, 0.3333, 0.1249], ["N", 0.6667, 0.6667, 0.1249], ["N", 0.8333, 1.0, 0.1249], ["N", 0.6667, 0.1667, 0.1249], ["N", 0.8333, 0.5, 0.1249], ["N", 0.0, 0.8333, 0.1249], ["N", 1.0, 0.3333, 0.1249], ["Ga", 0.1667, 0.6667, 0.1668], ["Ga", 0.3333, 1.0, 0.1668], ["Ga", 0.1667, 0.1667, 0.1668], ["Ga", 0.3333, 0.5, 0.1668], ["Ga", 0.5, 0.8333, 0.1668], ["Ga", 0.5, 0.3333, 0.1668], ["Ga", 0.6667, 0.6667, 0.1668], ["Ga", 0.8333, 1.0, 0.1668], ["Ga", 0.6667, 0.1667, 0.1668], ["Ga", 0.8333, 0.5, 0.1668], ["Ga", 0.0, 0.8333, 0.1668], ["Ga", 1.0, 0.3333, 0.1668], ["N", 0.0, 0.5, 0.1805], ["N", 0.1667, 0.8333, 0.1805], ["N", 0.0, 0.0, 0.1805], ["N", 0.1667, 0.3333, 0.1805], ["N", 0.3333, 0.6667, 0.1805], ["N", 0.3333, 0.1667, 0.1805], ["N", 0.5, 0.5, 0.1805], ["N", 0.6667, 0.8333, 0.1805], ["N", 0.5, 0.0, 0.1805], ["N", 0.6667, 0.3333, 0.1805], ["N", 0.8333, 0.6667, 0.1805], ["N", 0.8333, 0.1667, 0.1805], ["Ga", 0.0, 0.5, 0.2224], ["Ga", 0.1667, 0.8333, 0.2224], ["Ga", 0.0, 0.0, 0.2224], ["Ga", 0.1667, 0.3333, 0.2224], ["Ga", 0.3333, 0.6667, 0.2224], ["Ga", 0.3333, 0.1667, 0.2224], ["Ga", 0.5, 0.5, 0.2224], ["Ga", 0.6667, 0.8333, 0.2224], ["Ga", 0.5, 0.0, 0.2224], ["Ga", 0.6667, 0.3333, 0.2224], ["Ga", 0.8333, 0.6667, 0.2224], ["Ga", 0.8333, 0.1667, 0.2224], ["N", 0.1667, 0.6667, 0.2361], ["N", 0.3333, 1.0, 0.2361], ["N", 0.1667, 0.1667, 0.2361], ["N", 0.3333, 0.5, 0.2361], ["N", 0.5, 0.8333, 0.2361], ["N", 0.5, 0.3333, 0.2361], ["N", 0.6667, 0.6667, 0.2361], ["N", 0.8333, 1.0, 0.2361], ["N", 0.6667, 0.1667, 0.2361], ["N", 0.8333, 0.5, 0.2361], ["N", 0.0, 0.8333, 0.2361], ["N", 1.0, 0.3333, 0.2361], ["H", 0.3333, 1.0, 0.2579], ["H", 0.1667, 0.1667, 0.2579], ["H", 0.3333, 0.5, 0.2579], ["H", 0.5, 0.8333, 0.2579], ["H", 0.6667, 0.6667, 0.2579], ["H", 0.6667, 0.1667, 0.2579], ["H", 0.8333, 0.5, 0.2579], ["H", 0.0, 0.8333, 0.2579], ["H", 1.0, 0.3333, 0.2579], ["O", 0.3453, 0.1815, 0.9605], ["Nb", 0.5153, 0.388, 0.9373], ["O", 0.3395, 0.4766, 0.6873], ["Hf", 0.2367, 0.7972, 0.8775], ["N", 0.7696, 0.2881, 0.7425], ["O", 0.6358, 0.3777, 0.9631], ["O", 0.6925, 0.8831, 0.8936], ["Nb", 0.1849, 0.5832, 0.7471], ["O", 0.0639, 0.4027, 0.7267], ["O", 0.2295, 0.0756, 0.911], ["Nb", 0.6431, 0.1392, 0.6539], ["O", 0.6282, 0.1659, 0.6925], ["O", 0.8356, 0.6644, 0.6421], ["N", 0.0916, 0.7115, 0.9092], ["O", 0.3443, 0.6172, 0.7274], ["O", 0.9756, 0.5327, 0.764], ["O", 0.3075, 0.6392, 0.9628], ["Nb", 0.1452, 0.1601, 0.9344], ["N", 0.8413, 0.8945, 0.7631], ["Nb", 0.9134, 0.2454, 0.7415], ["Hf", 0.9884, 0.6343, 0.6679], ["Hf", 0.4524, 0.4885, 0.7255], ["O", 0.6527, 0.2985, 0.6389], ["O", 0.984, 0.2219, 0.778], ["O", 0.6177, 0.4038, 0.747], ["Nb", 0.022, 0.7336, 0.7652], ["N", 0.8169, 0.6168, 0.775], ["Nb", 0.024, 0.0249, 0.79], ["Nb", 0.7865, 0.0531, 0.9315], ["O", 0.8224, 0.5073, 0.6915], ["Nb", 0.7218, 0.3109, 0.8841], ["Nb", 0.9575, 0.5993, 0.9349], ["O", 0.4877, 0.9924, 0.6375], ["O", 0.2049, 0.7601, 0.7561], ["O", 0.2448, 0.9639, 0.8591], ["Nb", 0.5622, 0.4648, 0.8337], ["Hf", 0.2367, 0.3644, 0.7926], ["O", 0.4056, 0.4501, 0.8154], ["O", 0.82, 0.4361, 0.9131], ["O", 0.8345, 0.177, 0.961], ["O", 0.1411, 0.6222, 0.8529], ["N", 0.5137, 0.4805, 0.6417], ["O", 0.6964, 0.8904, 0.9559], ["O", 0.3994, 0.2784, 0.8555], ["O", 0.5454, 0.5883, 0.8649], ["O", 0.0197, 0.5133, 0.9608], ["Nb", 0.3205, 0.6555, 0.6807], ["O", 0.9911, 0.5138, 0.6399], ["O", 0.096, 0.0751, 0.747], ["O", 0.631, 0.6437, 0.6969], ["O", 0.9746, 0.117, 0.9164], ["O", 0.5638, 0.6281, 0.7573], ["Nb", 0.7158, 0.7104, 0.78], ["O", 0.5, 0.0354, 0.962], ["O", 0.484, 0.3529, 0.6976], ["N", 0.087, 0.338, 0.8317], ["O", 0.9162, 0.0421, 0.818], ["O", 0.139, 0.442, 0.9013], ["O", 0.5088, 0.2459, 0.9104], ["O", 0.3199, 0.3395, 0.92], ["Nb", 0.6074, 0.9888, 0.8725], ["O", 0.4481, 0.4832, 0.9624], ["Nb", 0.6624, 0.6469, 0.6586], ["O", 0.9717, 0.902, 0.6874], ["O", 0.2137, 0.3365, 0.6386], ["O", 0.8778, 0.0883, 0.7183], ["O", 0.4637, 0.8179, 0.6858], ["Nb", 0.3733, 0.1332, 0.8771], ["O", 0.4245, 0.6447, 0.9116], ["O", 0.9913, 0.7955, 0.732], ["O", 0.0536, 0.0293, 0.9626], ["O", 0.8026, 0.1442, 0.6397], ["O", 0.0087, 0.0299, 0.6357], ["Nb", 0.7596, 0.414, 0.7739], ["O", 0.6586, 0.7938, 0.6402], ["O", 0.2069, 0.8708, 0.9621], ["O", 0.3769, 0.9529, 0.9064], ["O", 0.31, 0.1519, 0.6398], ["O", 0.313, 0.3715, 0.7539], ["O", 0.1534, 0.3127, 0.961], ["O", 0.2031, 0.1621, 0.6857], ["Nb", 0.34, 0.3306, 0.6633], ["O", 0.3102, 0.6419, 0.6408], ["O", 0.7201, 0.0541, 0.8409], ["O", 0.0519, 0.8688, 0.7948], ["Hf", 0.6617, 0.3481, 0.7091], ["O", 0.6781, 0.6576, 0.8187], ["O", 0.1944, 0.1683, 0.8008], ["Nb", 0.3468, 0.0132, 0.9419], ["Nb", 0.8902, 0.2137, 0.8217], ["O", 0.5442, 0.1333, 0.8644], ["O", 0.1504, 0.6546, 0.6928], ["Nb", 0.59, 0.6813, 0.8979], ["O", 0.8853, 0.6838, 0.9595], ["O", 0.1295, 0.8413, 0.6445], ["O", 0.811, 0.3006, 0.8008], ["O", 0.2161, 0.5331, 0.7818], ["O", 0.6395, 0.565, 0.919], ["O", 0.6297, 0.392, 0.8054], ["O", 0.4348, 0.8322, 0.8656], ["Hf", 0.2707, 0.4922, 0.9363], ["Nb", 0.9444, 0.9571, 0.7269], ["N", 0.6984, 0.1205, 0.9054], ["Nb", 0.1186, 0.0063, 0.6607], ["Nb", 0.0725, 0.4385, 0.864], ["N", 0.8719, 0.3221, 0.8602], ["O", 0.672, 0.4238, 0.8632]]}, "structure_after_r2scan": {"lattice_angstrom": [[9.567, 5.524, 0.0], [-9.567, 5.524, 0.0], [0.0, 0.0, 46.717]], "sites_fractional": [["Ga", 0.9977, 0.4995, 0.6022], ["Ga", 0.1624, 0.8312, 0.6025], ["Ga", 0.9969, 0.9996, 0.5972], ["Ga", 0.168, 0.3317, 0.6002], ["Ga", 0.3302, 0.6625, 0.6024], ["Ga", 0.3303, 0.1629, 0.6001], ["Ga", 0.4972, 0.4943, 0.6011], ["Ga", 0.6627, 0.8281, 0.6007], ["Ga", 0.4935, 0.9933, 0.5978], ["Ga", 0.6629, 0.3291, 0.5997], ["Ga", 0.8319, 0.6636, 0.601], ["Ga", 0.8302, 0.1621, 0.6008], ["N", 0.1651, 0.6668, 0.5881], ["N", 0.3262, 0.9947, 0.5867], ["N", 0.1657, 0.1658, 0.5855], ["N", 0.3334, 0.4994, 0.5869], ["N", 0.4965, 0.8271, 0.587], ["N", 0.4966, 0.3284, 0.5865], ["N", 0.6653, 0.6621, 0.5869], ["N", 0.8276, 0.9958, 0.5866], ["N", 0.6642, 0.1627, 0.5859], ["N", 0.8302, 0.4969, 0.5873], ["N", 0.997, 0.8301, 0.587], ["N", 0.9988, 0.3318, 0.5886], ["Ga", 0.1669, 0.6672, 0.546], ["Ga", 0.3315, 0.9991, 0.545], ["Ga", 0.1674, 0.1675, 0.5444], ["Ga", 0.3339, 0.5006, 0.5454], ["Ga", 0.4993, 0.8316, 0.5452], ["Ga", 0.4996, 0.333, 0.545], ["Ga", 0.6666, 0.6658, 0.5453], ["Ga", 0.8317, 0.9994, 0.5448], ["Ga", 0.6667, 0.1665, 0.5447], ["Ga", 0.8331, 0.4998, 0.5454], ["Ga", 0.9999, 0.8321, 0.5451], ["Ga", 0.0, 0.3336, 0.5458], ["N", 0.0, 0.5, 0.5313], ["N", 0.1667, 0.8333, 0.5313], ["N", 0.0, 0.0, 0.5313], ["N", 0.1667, 0.3333, 0.5313], ["N", 0.3333, 0.6667, 0.5313], ["N", 0.3333, 0.1667, 0.5313], ["N", 0.5, 0.5, 0.5313], ["N", 0.6667, 0.8333, 0.5313], ["N", 0.5, 0.0, 0.5313], ["N", 0.6667, 0.3333, 0.5313], ["N", 0.8333, 0.6667, 0.5313], ["N", 0.8333, 0.1667, 0.5313], ["Ga", 0.0, 0.5, 0.4894], ["Ga", 0.1667, 0.8333, 0.4894], ["Ga", 0.0, 0.0, 0.4894], ["Ga", 0.1667, 0.3333, 0.4894], ["Ga", 0.3333, 0.6667, 0.4894], ["Ga", 0.3333, 0.1667, 0.4894], ["Ga", 0.5, 0.5, 0.4894], ["Ga", 0.6667, 0.8333, 0.4894], ["Ga", 0.5, 0.0, 0.4894], ["Ga", 0.6667, 0.3333, 0.4894], ["Ga", 0.8333, 0.6667, 0.4894], ["Ga", 0.8333, 0.1667, 0.4894], ["N", 0.1667, 0.6667, 0.4757], ["N", 0.3333, 1.0, 0.4757], ["N", 0.1667, 0.1667, 0.4757], ["N", 0.3333, 0.5, 0.4757], ["N", 0.5, 0.8333, 0.4757], ["N", 0.5, 0.3333, 0.4757], ["N", 0.6667, 0.6667, 0.4757], ["N", 0.8333, 1.0, 0.4757], ["N", 0.6667, 0.1667, 0.4757], ["N", 0.8333, 0.5, 0.4757], ["N", 0.0, 0.8333, 0.4757], ["N", 1.0, 0.3333, 0.4757], ["Ga", 0.1667, 0.6667, 0.4338], ["Ga", 0.3333, 1.0, 0.4338], ["Ga", 0.1667, 0.1667, 0.4338], ["Ga", 0.3333, 0.5, 0.4338], ["Ga", 0.5, 0.8333, 0.4338], ["Ga", 0.5, 0.3333, 0.4338], ["Ga", 0.6667, 0.6667, 0.4338], ["Ga", 0.8333, 1.0, 0.4338], ["Ga", 0.6667, 0.1667, 0.4338], ["Ga", 0.8333, 0.5, 0.4338], ["Ga", 0.0, 0.8333, 0.4338], ["Ga", 1.0, 0.3333, 0.4338], ["N", 0.0, 0.5, 0.4201], ["N", 0.1667, 0.8333, 0.4201], ["N", 0.0, 0.0, 0.4201], ["N", 0.1667, 0.3333, 0.4201], ["N", 0.3333, 0.6667, 0.4201], ["N", 0.3333, 0.1667, 0.4201], ["N", 0.5, 0.5, 0.4201], ["N", 0.6667, 0.8333, 0.4201], ["N", 0.5, 0.0, 0.4201], ["N", 0.6667, 0.3333, 0.4201], ["N", 0.8333, 0.6667, 0.4201], ["N", 0.8333, 0.1667, 0.4201], ["Ga", 0.0, 0.5, 0.3782], ["Ga", 0.1667, 0.8333, 0.3782], ["Ga", 0.0, 0.0, 0.3782], ["Ga", 0.1667, 0.3333, 0.3782], ["Ga", 0.3333, 0.6667, 0.3782], ["Ga", 0.3333, 0.1667, 0.3782], ["Ga", 0.5, 0.5, 0.3782], ["Ga", 0.6667, 0.8333, 0.3782], ["Ga", 0.5, 0.0, 0.3782], ["Ga", 0.6667, 0.3333, 0.3782], ["Ga", 0.8333, 0.6667, 0.3782], ["Ga", 0.8333, 0.1667, 0.3782], ["N", 0.1667, 0.6667, 0.3645], ["N", 0.3333, 1.0, 0.3645], ["N", 0.1667, 0.1667, 0.3645], ["N", 0.3333, 0.5, 0.3645], ["N", 0.5, 0.8333, 0.3645], ["N", 0.5, 0.3333, 0.3645], ["N", 0.6667, 0.6667, 0.3645], ["N", 0.8333, 1.0, 0.3645], ["N", 0.6667, 0.1667, 0.3645], ["N", 0.8333, 0.5, 0.3645], ["N", 0.0, 0.8333, 0.3645], ["N", 1.0, 0.3333, 0.3645], ["H", 0.3333, 1.0, 0.3427], ["H", 0.1667, 0.1667, 0.3427], ["H", 0.3333, 0.5, 0.3427], ["H", 0.5, 0.8333, 0.3427], ["H", 0.6667, 0.6667, 0.3427], ["H", 0.6667, 0.1667, 0.3427], ["H", 0.8333, 0.5, 0.3427], ["H", 0.0, 0.8333, 0.3427], ["H", 1.0, 0.3333, 0.3427], ["Ga", 0.0055, 0.503, 0.0003], ["Ga", 0.171, 0.8374, 0.001], ["Ga", 0.0067, 0.0027, 0.0011], ["Ga", 0.1678, 0.3326, 0.0008], ["Ga", 0.3336, 0.6677, 0.9998], ["Ga", 0.3371, 0.1712, 0.0013], ["Ga", 0.4973, 0.5025, 0.0007], ["Ga", 0.6729, 0.8411, 0.9958], ["Ga", 0.5044, 0.0046, 0.0012], ["Ga", 0.6666, 0.3383, 0.001], ["Ga", 0.8403, 0.669, 0.9976], ["Ga", 0.8377, 0.1712, 0.0004], ["N", 0.1693, 0.6711, 0.0142], ["N", 0.3375, 0.0047, 0.0147], ["N", 0.171, 0.1695, 0.0148], ["N", 0.3319, 0.5008, 0.0148], ["N", 0.5053, 0.8362, 0.0123], ["N", 0.5008, 0.3377, 0.0149], ["N", 0.6714, 0.6719, 0.0106], ["N", 0.8377, 0.0027, 0.0129], ["N", 0.6713, 0.1726, 0.0136], ["N", 0.8368, 0.5025, 0.0133], ["N", 0.0027, 0.8345, 0.0137], ["N", 0.0031, 0.3358, 0.0139], ["Ga", 0.1672, 0.6672, 0.0556], ["Ga", 0.3337, 0.0006, 0.056], ["Ga", 0.1674, 0.1673, 0.0561], ["Ga", 0.3329, 0.4999, 0.0558], ["Ga", 0.5011, 0.8332, 0.0547], ["Ga", 0.4998, 0.3339, 0.0561], ["Ga", 0.668, 0.6682, 0.0541], ["Ga", 0.8333, 0.9997, 0.055], ["Ga", 0.6675, 0.1678, 0.0556], ["Ga", 0.8341, 0.5008, 0.0552], ["Ga", 0.0001, 0.833, 0.0554], ["Ga", 0.0006, 0.3338, 0.0556], ["N", 0.0, 0.5, 0.0693], ["N", 0.1667, 0.8333, 0.0693], ["N", 0.0, 0.0, 0.0693], ["N", 0.1667, 0.3333, 0.0693], ["N", 0.3333, 0.6667, 0.0693], ["N", 0.3333, 0.1667, 0.0693], ["N", 0.5, 0.5, 0.0693], ["N", 0.6667, 0.8333, 0.0693], ["N", 0.5, 0.0, 0.0693], ["N", 0.6667, 0.3333, 0.0693], ["N", 0.8333, 0.6667, 0.0693], ["N", 0.8333, 0.1667, 0.0693], ["Ga", 0.0, 0.5, 0.1112], ["Ga", 0.1667, 0.8333, 0.1112], ["Ga", 0.0, 0.0, 0.1112], ["Ga", 0.1667, 0.3333, 0.1112], ["Ga", 0.3333, 0.6667, 0.1112], ["Ga", 0.3333, 0.1667, 0.1112], ["Ga", 0.5, 0.5, 0.1112], ["Ga", 0.6667, 0.8333, 0.1112], ["Ga", 0.5, 0.0, 0.1112], ["Ga", 0.6667, 0.3333, 0.1112], ["Ga", 0.8333, 0.6667, 0.1112], ["Ga", 0.8333, 0.1667, 0.1112], ["N", 0.1667, 0.6667, 0.1249], ["N", 0.3333, 1.0, 0.1249], ["N", 0.1667, 0.1667, 0.1249], ["N", 0.3333, 0.5, 0.1249], ["N", 0.5, 0.8333, 0.1249], ["N", 0.5, 0.3333, 0.1249], ["N", 0.6667, 0.6667, 0.1249], ["N", 0.8333, 1.0, 0.1249], ["N", 0.6667, 0.1667, 0.1249], ["N", 0.8333, 0.5, 0.1249], ["N", 0.0, 0.8333, 0.1249], ["N", 1.0, 0.3333, 0.1249], ["Ga", 0.1667, 0.6667, 0.1668], ["Ga", 0.3333, 1.0, 0.1668], ["Ga", 0.1667, 0.1667, 0.1668], ["Ga", 0.3333, 0.5, 0.1668], ["Ga", 0.5, 0.8333, 0.1668], ["Ga", 0.5, 0.3333, 0.1668], ["Ga", 0.6667, 0.6667, 0.1668], ["Ga", 0.8333, 1.0, 0.1668], ["Ga", 0.6667, 0.1667, 0.1668], ["Ga", 0.8333, 0.5, 0.1668], ["Ga", 0.0, 0.8333, 0.1668], ["Ga", 1.0, 0.3333, 0.1668], ["N", 0.0, 0.5, 0.1805], ["N", 0.1667, 0.8333, 0.1805], ["N", 0.0, 0.0, 0.1805], ["N", 0.1667, 0.3333, 0.1805], ["N", 0.3333, 0.6667, 0.1805], ["N", 0.3333, 0.1667, 0.1805], ["N", 0.5, 0.5, 0.1805], ["N", 0.6667, 0.8333, 0.1805], ["N", 0.5, 0.0, 0.1805], ["N", 0.6667, 0.3333, 0.1805], ["N", 0.8333, 0.6667, 0.1805], ["N", 0.8333, 0.1667, 0.1805], ["Ga", 0.0, 0.5, 0.2224], ["Ga", 0.1667, 0.8333, 0.2224], ["Ga", 0.0, 0.0, 0.2224], ["Ga", 0.1667, 0.3333, 0.2224], ["Ga", 0.3333, 0.6667, 0.2224], ["Ga", 0.3333, 0.1667, 0.2224], ["Ga", 0.5, 0.5, 0.2224], ["Ga", 0.6667, 0.8333, 0.2224], ["Ga", 0.5, 0.0, 0.2224], ["Ga", 0.6667, 0.3333, 0.2224], ["Ga", 0.8333, 0.6667, 0.2224], ["Ga", 0.8333, 0.1667, 0.2224], ["N", 0.1667, 0.6667, 0.2361], ["N", 0.3333, 1.0, 0.2361], ["N", 0.1667, 0.1667, 0.2361], ["N", 0.3333, 0.5, 0.2361], ["N", 0.5, 0.8333, 0.2361], ["N", 0.5, 0.3333, 0.2361], ["N", 0.6667, 0.6667, 0.2361], ["N", 0.8333, 1.0, 0.2361], ["N", 0.6667, 0.1667, 0.2361], ["N", 0.8333, 0.5, 0.2361], ["N", 0.0, 0.8333, 0.2361], ["N", 1.0, 0.3333, 0.2361], ["H", 0.3333, 1.0, 0.2579], ["H", 0.1667, 0.1667, 0.2579], ["H", 0.3333, 0.5, 0.2579], ["H", 0.5, 0.8333, 0.2579], ["H", 0.6667, 0.6667, 0.2579], ["H", 0.6667, 0.1667, 0.2579], ["H", 0.8333, 0.5, 0.2579], ["H", 0.0, 0.8333, 0.2579], ["H", 1.0, 0.3333, 0.2579], ["O", 0.3449, 0.1733, 0.9605], ["Nb", 0.5154, 0.374, 0.937], ["O", 0.3313, 0.4761, 0.687], ["Hf", 0.2358, 0.7804, 0.8779], ["N", 0.7959, 0.2845, 0.7413], ["O", 0.6364, 0.3649, 0.9629], ["O", 0.6967, 0.8713, 0.8944], ["Nb", 0.201, 0.5765, 0.7524], ["O", 0.086, 0.406, 0.7286], ["O", 0.2286, 0.0638, 0.911], ["Nb", 0.6385, 0.1362, 0.6545], ["O", 0.6215, 0.1647, 0.693], ["O", 0.8297, 0.6669, 0.6421], ["N", 0.0873, 0.6951, 0.9088], ["O", 0.3531, 0.6258, 0.7274], ["O", 0.9959, 0.5249, 0.7669], ["O", 0.3126, 0.635, 0.9621], ["Nb", 0.1473, 0.1509, 0.9344], ["N", 0.8526, 0.8795, 0.7622], ["Nb", 0.9381, 0.2404, 0.7414], ["Hf", 0.9838, 0.6433, 0.669], ["Hf", 0.4462, 0.4934, 0.7251], ["O", 0.6511, 0.2958, 0.6389], ["O", 0.0045, 0.2121, 0.7783], ["O", 0.6243, 0.3722, 0.7504], ["Nb", 0.0334, 0.7246, 0.7659], ["N", 0.8267, 0.6011, 0.7728], ["Nb", 0.035, 0.0143, 0.7902], ["Nb", 0.791, 0.0414, 0.9318], ["O", 0.8192, 0.5096, 0.6926], ["Nb", 0.7257, 0.2926, 0.8851], ["Nb", 0.9542, 0.5874, 0.9351], ["O", 0.4844, 0.9929, 0.6371], ["O", 0.2182, 0.7533, 0.7582], ["O", 0.2451, 0.9466, 0.8591], ["Nb", 0.575, 0.4496, 0.8339], ["Hf", 0.2438, 0.3511, 0.7937], ["O", 0.4205, 0.4304, 0.8139], ["O", 0.8225, 0.4202, 0.9136], ["O", 0.8394, 0.1678, 0.9608], ["O", 0.1419, 0.6082, 0.8526], ["N", 0.5089, 0.4801, 0.6418], ["O", 0.6985, 0.8796, 0.9561], ["O", 0.4052, 0.2621, 0.8554], ["O", 0.5578, 0.5808, 0.8636], ["O", 0.0219, 0.5073, 0.961], ["Nb", 0.3193, 0.6649, 0.6812], ["O", 0.9888, 0.5258, 0.6403], ["O", 0.1119, 0.0622, 0.7481], ["O", 0.625, 0.6509, 0.6966], ["O", 0.9786, 0.1084, 0.9157], ["O", 0.5732, 0.6117, 0.7571], ["Nb", 0.7264, 0.694, 0.7797], ["O", 0.502, 0.0277, 0.962], ["O", 0.4882, 0.3615, 0.6994], ["N", 0.0939, 0.3232, 0.8327], ["O", 0.9227, 0.0286, 0.8179], ["O", 0.1468, 0.4326, 0.9014], ["O", 0.5057, 0.2264, 0.9115], ["O", 0.3234, 0.3286, 0.92], ["Nb", 0.607, 0.9716, 0.873], ["O", 0.4533, 0.4758, 0.9621], ["Nb", 0.6564, 0.6488, 0.6585], ["O", 0.987, 0.8875, 0.6875], ["O", 0.208, 0.3332, 0.6387], ["O", 0.9047, 0.0853, 0.7179], ["O", 0.4604, 0.8294, 0.6855], ["Nb", 0.3734, 0.1159, 0.877], ["O", 0.4314, 0.6307, 0.9107], ["O", 0.0098, 0.7843, 0.7318], ["O", 0.0525, 0.0217, 0.9627], ["O", 0.7986, 0.1427, 0.64], ["O", 0.0084, 0.0252, 0.6365], ["Nb", 0.7766, 0.3973, 0.7738], ["O", 0.6543, 0.7956, 0.6398], ["O", 0.2077, 0.866, 0.9618], ["O", 0.3749, 0.9387, 0.9066], ["O", 0.3108, 0.1535, 0.6396], ["O", 0.3085, 0.3708, 0.7534], ["O", 0.1578, 0.306, 0.9609], ["O", 0.2045, 0.1617, 0.6859], ["Nb", 0.3335, 0.3326, 0.6641], ["O", 0.3132, 0.6455, 0.6412], ["O", 0.7218, 0.0359, 0.8417], ["O", 0.0576, 0.8552, 0.7959], ["Hf", 0.6614, 0.3455, 0.71], ["O", 0.6938, 0.6432, 0.8183], ["O", 0.2045, 0.1548, 0.8017], ["Nb", 0.3503, 0.0058, 0.9416], ["Nb", 0.8964, 0.1959, 0.8232], ["O", 0.5463, 0.117, 0.865], ["O", 0.152, 0.6668, 0.6908], ["Nb", 0.5976, 0.669, 0.8972], ["O", 0.8839, 0.6767, 0.9592], ["O", 0.1335, 0.8447, 0.6429], ["O", 0.8194, 0.2754, 0.8], ["O", 0.2426, 0.536, 0.7869], ["O", 0.6413, 0.5476, 0.9182], ["O", 0.6532, 0.3839, 0.8072], ["O", 0.4353, 0.8137, 0.8666], ["Hf", 0.2776, 0.4856, 0.9363], ["Nb", 0.9605, 0.947, 0.7272], ["N", 0.6997, 0.1054, 0.9059], ["Nb", 0.1259, 0.0063, 0.6601], ["Nb", 0.0768, 0.4258, 0.8643], ["N", 0.877, 0.306, 0.8607], ["O", 0.6741, 0.4054, 0.8647]]}, "definitions": "The barrier for holes is the channel's valence edge less the insulator's, and that for electrons is the insulator's conduction edge less the channel's. By our own rule, the glass's valence edge passes over one filled level for every 20 anions, which in oxides usually puts it 0.2 to 0.7 eV under the highest, and with nitrogen can put it further. Its conduction edge passes over up to as many empty levels that are spread over fewer than ten atoms.", "run_times": ["r²SCAN and HSE06 on the channel's crystal (4 atoms): 11 s on 16 vCPUs (Intel Xeon).", "melt, quench and vibrations of the glass with PET-MAD, 6 runs (99 atoms): 2,273 to 2,550 s each on 4 vCPUs (AMD EPYC).", "r²SCAN relaxation of the glass in the DFT code, 6 runs (99 atoms): 196 to 606 s each on 16 vCPUs (AMD EPYC, Intel Xeon).", "levels of the glass in the DFT code, once with HSE06 and twice with dielectric-dependent PBE0, 6 runs (99 atoms): 346 to 867 s each on 16 vCPUs (AMD EPYC, Intel Xeon).", "melt and quench of the insulator on the channel with PET-MAD, 10 runs (275 atoms): 604 to 2,128 s each on 16 vCPUs (AMD EPYC, Intel Xeon).", "r²SCAN relaxation of the stack in the DFT code, 10 runs (365 atoms): 422 to 1,528 s each on 16 vCPUs (AMD EPYC, Intel Xeon)."]}